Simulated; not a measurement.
{"formula": "NaCu2VSe4", "space_group": "P-42m", "property": "relaxed structure and formation energy", "method": {"name": "r²SCAN+rVV10", "program": "dft"}, "notes": ["A learned potential took the relaxation's first steps, and DFT finished it. No distortion of lower symmetry was looked for, except any that an order of spins or orbitals brings, so the crystal may be unstable against one.", "The hull is built from a list of measured and predicted phases of these elements, in the same method. Most of those were relaxed by a learned potential and then loosely by DFT, which in a few left the potential's cell as it was.", "In our tests the cohesive energies of 22 transition metals missed by 0.4 eV per atom on average, and a compound carries its elements' errors in proportion.", "The formation energy is relative to bcc Na, fcc Cu, bcc V and trigonal Se.", "Our list of phases has no other structure of this formula, so none was compared.", "r²SCAN+rVV10 puts Cu's and Ag's filled d levels too high, so such a compound's gap is typically 0.6 to 1.1 eV too narrow, and can close."], "values": {"formation_energy_eV_per_atom": -0.685, "energy_above_hull_meV_per_atom": 40, "cohesive_energy_eV_per_atom": 3.83, "band_gap_eV": 0.89, "gap_is_direct": false, "least_direct_gap_eV": 1.07, "density_g_per_cm3": 4.02, "volume_Å3_per_atom": 26.72, "magnetic_order": "none", "dimensions_of_bonding": 3, "is_polar": false, "nearest_neighbours_Å": {"V–Se": 2.33, "Cu–Se": 2.38, "Na–Se": 2.86}, "neighbours": {"Na": "4 Se at 2.86 Å [NaSe₄, with angles of 83 and 124°]", "Cu": "4 Se at 2.38 Å and 2 V at 2.76 Å [CuSe₄ tetrahedron]", "V": "4 Se at 2.33 Å and 4 Cu at 2.76 Å [VSe₄ tetrahedron]", "Se": "1 V at 2.33 Å, 2 Cu at 2.38 Å and 1 Na at 2.86 Å"}, "shortest_distances_of_other_pairs_Å": {"Na–V": 3.5, "Cu–Cu": 3.9}, "lowest_mixture_of_other_formulas": [{"formula": "Cu3VSe4", "space_group": "P-43m", "share_of_atoms": 0.667, "formation_energy_eV_per_atom": -0.548, "structure_is_from": "the Materials Project"}, {"formula": "Na3VSe4", "space_group": "P-42_1c", "share_of_atoms": 0.333, "formation_energy_eV_per_atom": -1.077, "structure_is_from": "our own calculations"}], "energy_above_that_mixture_meV_per_atom": 40}, "structure": {"cell": {"a": 5.522, "c": 7.01}, "sites": [["Na", "1a", 0, 0, 0], ["Cu", "2f", 0.5, 0, 0.5], ["V", "1c", 0, 0, 0.5], ["Se", "4n", 0.2426, 0.2426, 0.3061]], "relaxed_in": "r²SCAN+rVV10", "before_relaxation": {"source": "a calculated one, made by putting other elements into a structure from the Materials Project or the Crystallography Open Database and relaxing it with the learned potential PET-OMat", "space_group": "P-42m", "cell": {"a": 5.593, "c": 7.174}, "sites": [["Na", "1a", 0, 0, 0], ["Cu", "2f", 0.5, 0, 0.5], ["V", "1c", 0, 0, 0.5], ["Se", "4n", 0.2403, 0.2403, 0.3077]]}}, "notes_on_the_results": {"notes": ["Through its 4 Se, Na shares edges with 2 V, and corners with 8 Cu. Through its 4 Se, Cu shares edges with 2 V, and corners with 4 Na and 4 Cu (Cu–Se–Cu 110°). Through its 4 Se, V shares edges with 2 Na and 4 Cu.", "No lower state came from starting with parallel spins.", "The band gap is indirect, from M to Γ. The least direct gap lies at M."], "on_the_method": {"known_error": "On compounds with a large volume per atom in our tests, it missed measured formation enthalpies by 0.06 eV per atom and volumes by 1.7% on average. Its competing phases and elements may have used any of our builds. Put on one zero, their energies agreed within 0.13 meV per atom in nine of ten, but about one magnetic run in fifty ended in another state."}}, "run_times": {"relaxation_and_ground_state": ["r²SCAN+rVV10 single point, 5 runs (8 atoms): from 10 s (64 k-points, light settings) to 25 s (48 k-points, spin-polarised) on 4 vCPUs (Intel Xeon), summing to 94 s.", "r²SCAN+rVV10 relaxation (8 atoms, 96 k-points, 5 steps): 30 s on 4 vCPUs (Intel Xeon).", "r²SCAN+rVV10 single point with band energies, 2 runs (8 atoms, 96 k-points): 22 s (bands at 13 k-points) and 42 s (bands at 78 k-points) on 4 vCPUs (Intel Xeon).", "Together these used 13 vCPU-minutes."]}}